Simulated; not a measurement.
{"formula": "HoYO2Te", "space_group": "P2_1/m", "property": "effective masses", "method": {"name": "r²SCAN without spin–orbit coupling or phonons, as the bare bands' conductivity masses, averaged over each edge's carriers at 300 K", "program": "Our DFT code and BoltzTraP2 26.3.1", "known_error": "We have no test with 4f electrons in the core, and in our tests against HSE06 with spin–orbit coupling, r²SCAN's mean masses were 8% off for the electrons of 12 semiconductors and 13% off for the holes of nine, which were mostly too light."}, "notes": ["A carrier's mass is the harmonic mean over directions.", "The distance to the next band is the least at one k-point, among the states within 0.1 eV of the edge.", "Spin–orbit coupling on its heavy atoms can change the masses markedly.", "Real 4f levels, which are left out, can lie within the gap, and then take the place of a band edge.", "Coordinates of k are in the reciprocal axes of the conventional cell.", "The remaining notes are on the crystal's structure and ground state.", "Ho is calculated as trivalent, with its 4f electrons held in the core, so their moment and levels are left out. Its PAW file is pslibrary's, regenerated with an added f projector that was set by agreement with VASP.", "The gap in r²SCAN is usually too narrow, but the 4f levels that are left out, above all Pr's and Tb's, can really lie inside a wide gap, and make the real one narrower still.", "The ground state's values with spin–orbit coupling are our DFT code's without it, plus the changes that VASP finds in r²SCAN, since our DFT code can't add it with our PAW files that hold 4f electrons in the core."], "structure": {"cell": {"a": 6.744, "b": 4.045, "c": 7.694, "beta": 106.48}, "sites": [["Ho", "2e", 0.1611, 0.25, 0.4114], ["Y", "2e", 0.1676, 0.25, 0.9216], ["O", "2e", 0.9811, 0.25, 0.1237], ["O", "2e", 0.9921, 0.25, 0.62], ["Te", "2e", 0.5472, 0.25, 0.7589]], "relaxed_in": "r²SCAN", "starting_structure": "a calculated one from the Alexandria database"}, "values": {"electron_mass_mₑ": 0.67, "electron_masses_by_direction_mₑ": {"at 11° from [10−1]": 0.43, "along b": 0.87, "at 19° from [101]": 0.99}, "electron_density_of_states_mass_mₑ": 1.1, "effective_density_of_conduction_states_at_300_K_per_cm3": 3e+19, "conduction_bottom_at": "near k = (0.5, 0.44, −0.5)", "distance_to_the_next_conduction_band_eV": 0.0, "hole_mass_mₑ": 0.57, "hole_masses_by_direction_mₑ": {"along b": 0.21, "at 5° from c": 2.0, "at 5° from the normal to the bc plane": 12}, "hole_density_of_states_mass_mₑ": 2.1, "effective_density_of_valence_states_at_300_K_per_cm3": 7.8e+19, "valence_top_at": "near k = (0.24, 0, −0.1)", "distance_to_the_next_valence_band_eV": 0.25}, "ground_state": {"method": "r²SCAN", "program": "our DFT code", "energy_above_hull_meV_per_atom": 0, "magnetic_order_without_4f_moments": "none"}, "run_times": {"this_property": ["Our DFT code, r²SCAN single point with band energies, 3 runs (10 atoms, 50 k-points): from 15 s (bands at 1 k-point) to 31 s (bands at 75 k-points) on 4 vCPUs (Intel Xeon), summing to 71 s.", "Our DFT code, r²SCAN single point with band energies, 4 runs (10 atoms, 50 k-points): from 15 s (bands at 320 k-points) to 24 s (bands at 275 k-points) on 16 vCPUs (Intel Xeon), summing to 75 s.", "BoltzTraP2, band interpolation and Boltzmann transport (10 atoms, 4 bands, 575 irreducible k-points): 28 s on 4 vCPUs (AMD EPYC).", "Together these used 27 vCPU-minutes."]}}